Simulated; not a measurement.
{"formula": "NpO2Br", "space_group": "P2_1/m", "property": "relaxed structure and formation energy", "method": {"name": "r²SCAN+rVV10", "program": "dft", "known_error": "On compounds of Pa to Cm in our tests, with or without rVV10, it missed over 50 measured formation enthalpies by 0.07 to 0.08 eV per atom and 147 volumes by 2.2% on average."}, "notes": ["A learned potential took the relaxation's first steps, and DFT finished it. No distortion of lower symmetry was looked for, except any that an order of spins or orbitals brings, so the crystal may be unstable against one.", "The values with spin–orbit coupling rest on a further run, with no atom moved and the spins started along c. All the others leave it out. With Pa to Cm we haven't tested the coupling's effect on the formation energy against measurement, and it can differ much between functionals and between programs.", "The hull is built from a list of measured and predicted phases of these elements, in the same method. Most of those were relaxed by a learned potential and then loosely by DFT, which in a few left the potential's cell as it was.", "In our tests the cohesive energies of Th to Cm missed by up to 1 eV per atom.", "A label such as O1 counts that element's sites, in the structure's order.", "The formation energy is relative to α-Np, O₂ molecules and solid Br₂.", "A partly filled 5f shell has several states in r²SCAN, and a calculation can end in one that is up to 0.1 eV per atom above the lowest, with another gap and another ranking of the magnetic orders. An order of the 5f electrons can distort a crystal far more here than it really does: in our tests it strained a cubic one by 3.5%.", "The moments on neptunium are the spins alone, without the orbital moment, which opposes the spin and is usually as large or larger. The real moments on neptunium, and their order, may be quite different, or they may vanish.", "Neptunium has no stable isotope, so this crystal is radioactive.", "Its gap is called direct or indirect in the zone of the magnetic cell, which is twice as large as the crystal's primitive cell and folds its bands. r²SCAN puts the filled 5f levels of neptunium too high and the empty ones too low, so the real gap may be much wider than r²SCAN's, as it was by 1.5 to 2 eV in our tests of three dioxides.", "With spin–orbit coupling a gap in r²SCAN+rVV10 is usually too narrow, so it needn't be nearer the real one than the gap without.", "r²SCAN+rVV10 can choose the wrong magnetic order, or give one to a crystal that really has none."], "values": {"formation_energy_eV_per_atom": -2.719, "energy_above_hull_meV_per_atom": 60, "cohesive_energy_eV_per_atom": 5.74, "band_gap_eV": 1.03, "gap_is_direct": true, "least_direct_gap_eV": 1.03, "density_g_per_cm3": 7.13, "volume_Å3_per_atom": 20.31, "magnetic_order": "antiferromagnetic", "kind_of_order_is_decided_in_this_method": true, "net_moment_μB_per_formula_unit": 0.0, "formation_energy_with_spin_orbit_eV_per_atom": -2.758, "band_gap_with_spin_orbit_eV": 0.79, "dimensions_of_bonding": 2, "is_polar": false, "nearest_neighbours_Å": {"Np–O": 2.02, "Np–Br": 2.93}, "neighbours": {"Np": "5 O at 2.02 to 2.33 Å and 2 Br at 2.93 Å [distorted NpO₅Br₂ pentagonal bipyramid]", "O1": "3 Np (2 at 2.15 and 1 at 2.33 Å)", "O2": "2 Np at 2.02 and 2.06 Å (179° apart)", "Br": "2 Np at 2.93 Å (85° apart)"}, "shortest_distances_of_other_pairs_Å": {"Np–Np": 3.73}, "lowest_mixture_of_other_formulas": [{"formula": "NpO2", "space_group": "Fm-3m", "share_of_atoms": 0.75, "formation_energy_eV_per_atom": -3.705, "structure_is_from": "the Materials Project"}, {"formula": "Br2", "share_of_atoms": 0.25}], "energy_above_that_mixture_meV_per_atom": 60}, "structure": {"cell": {"a": 4.085, "b": 3.947, "c": 10.267, "beta": 101.03}, "sites": [["Np", "2e", 0.0485, 0.25, 0.1566], ["O", "2e", 0.0005, 0.25, 0.9271], ["O", "2e", 0.5545, 0.25, 0.1582], ["Br", "2e", 0.81, 0.25, 0.629]], "relaxed_in": "r²SCAN+rVV10", "before_relaxation": {"source": "a guess, made by putting other elements into another crystal's structure, and relaxing or resizing it with learned potentials", "space_group": "Cmcm", "cell": {"a": 4.091, "b": 20.619, "c": 3.973}, "sites": [["Np", "4c", 0, 0.0767, 0.25], ["O", "4c", 0, 0.577, 0.25], ["O", "4c", 0, 0.9637, 0.25], ["Br", "4c", 0, 0.8189, 0.25]]}}, "notes_on_the_results": {"notes": ["The crystal's relaxation began in space group Cmcm with 8 atoms in the primitive cell, and didn't keep that symmetry.", "Through its 5 O and 2 Br, Np shares edges with 4 Np, and corners with 2 Np.", "The strongest bonds, judged by their lengths, form layers, and the shortest contact between those is Br–Br at 3.84 Å.", "No other structure of this formula was found to lie lower."]}, "run_times": {"relaxation_and_ground_state": ["The learned potential PET-OMat, first guess at the structure, which DFT may not use (8 atoms): 12 s on 4 vCPUs (AMD EPYC).", "r²SCAN+rVV10 single point, 8 runs: from 14 s (8 atoms, 100 k-points, light settings) to 92 s (16 atoms, 50 k-points, spin-polarised, light settings) on 4 vCPUs (Intel Xeon), summing to 6.3 min.", "r²SCAN+rVV10 single point, 15 runs (spin-polarised): from 18 s (16 atoms, 60 k-points, light settings) to 1.8 min (16 atoms, 50 k-points, light settings) on 16 vCPUs, summing to 11 min.", "r²SCAN+rVV10 relaxation, 7 runs (spin-polarised): from 96 s (16 atoms, 120 k-points, 2 steps) to 5.2 min (16 atoms, 30 k-points, 15 steps) on 16 vCPUs, summing to 23 min.", "r²SCAN+rVV10 single point with band energies, 4 runs (16 atoms, spin-polarised): from 40 s (24 k-points, bands at 16 k-points) to 2.4 min (147 k-points, bands at 55 k-points) on 16 vCPUs, summing to 6.4 min.", "r²SCAN+rVV10+SOC single point with band energies, 2 runs (16 atoms, 24 k-points): 5.0 min (bands at 16 k-points) and 20 min (with a search for the band edges over many further k-points) on 16 vCPUs.", "Together these used 18 vCPU-hours."]}}